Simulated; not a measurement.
{"formula": "Y8FeIn3", "space_group": "P6_3mc", "property": "relaxed structure and formation energy", "method": {"name": "r²SCAN", "program": "dft", "known_error": "On magnetic metals in our tests, it missed measured formation enthalpies by 0.08 eV per atom and volumes by 2% on average. Its competing phases and elements may have used any of our builds. Put on one zero, their energies agreed within 0.13 meV per atom in nine of ten, but about one magnetic run in fifty ended in another state."}, "notes": ["A learned potential took the relaxation's first steps, and DFT finished it. No distortion of lower symmetry was looked for, except any that an order of spins or orbitals brings, so the crystal may be unstable against one.", "The hull is built from a list of measured and predicted phases of these elements, in the same method. Most of those were relaxed by a learned potential and then loosely by DFT, which in a few left the potential's cell as it was.", "In our tests the cohesive energies of 22 transition metals missed by 0.4 eV per atom on average, and a compound carries its elements' errors in proportion.", "The states at the Fermi level are averaged over about 0.1 eV.", "A label such as Y1 counts that element's sites, in the structure's order.", "The formation energy is relative to hcp Y (ferromagnetic in r²SCAN, unlike the real metal; the moments lower that metal by about 40 meV per Y atom), ferromagnetic bcc Fe and tetragonal In.", "Our list of phases has no other structure of this formula, so none was compared.", "r²SCAN puts the magnetic metals Cr, Fe and Co too low in energy beside many of their compounds, so one that has been made can seem unstable, most of all where that element is among its competing phases. In our tests, the formation energies of CoSb, Co₂P, Zr₂Co, HfCo₂, FeGe, FeSi and Cr₃Si lay about 0.1 to 0.2 eV per atom above measured ones, but those of Pt's alloys with Cr or Fe (CrPt₃, FePt, FePt₃ and Fe₃Pt) lay about as far below.", "r²SCAN can give a metal moments that are too large, or that the real one lacks, and can choose the wrong order."], "structure": {"cell": {"a": 10.468, "c": 7.022}, "sites": [["Y", "2a", 0, 0, 0], ["Y", "2b", "1/3", "2/3", 0.107], ["Y", "6c", 0.1744, 0.8256, 0.7783], ["Y", "6c", 0.4666, 0.5334, 0.4859], ["Fe", "2b", "1/3", "2/3", 0.7243], ["In", "6c", 0.1638, 0.8362, 0.242]], "relaxed_in": "r²SCAN", "before_relaxation": {"source": "a guess, made by putting other elements into another crystal's structure, and relaxing or resizing it with learned potentials", "space_group": "P6_3mc", "cell": {"a": 10.4, "c": 7.082}, "sites": [["Y", "2a", 0, 0, 0], ["Y", "2b", "1/3", "2/3", 0.0983], ["Y", "6c", 0.1767, 0.8233, 0.7802], ["Y", "6c", 0.4648, 0.5352, 0.4842], ["Fe", "2b", "1/3", "2/3", 0.7072], ["In", "6c", 0.1638, 0.8362, 0.2404]]}}, "values": {"formation_energy_eV_per_atom": -0.369, "energy_above_hull_meV_per_atom": 4, "cohesive_energy_eV_per_atom": 4.1, "band_gap_eV": 0.0, "states_at_fermi_level_per_eV_per_atom": 0.32, "unenhanced_sommerfeld_coefficient_mJ_per_K2_per_mol_of_atoms": 0.76, "density_g_per_cm3": 5.54, "volume_Å3_per_atom": 27.77, "magnetic_order": "ferromagnetic", "kind_of_order_is_decided_in_this_method": true, "net_moment_μB_per_formula_unit": 0.73, "dimensions_of_bonding": 3, "is_polar": true, "nearest_neighbours_Å": {"Y–Fe": 2.69, "Y–In": 3.08}, "neighbours": {"Y1": "6 In (3 at 3.42 and 3 at 3.48 Å) and 8 Y (2 at 3.51, 3 at 3.52 and 3 at 3.72 Å)", "Y2": "1 Fe at 2.69 Å, 3 In at 3.22 Å and 9 Y (3 at 3.59, 3 at 3.69 and 3 at 3.73 Å)", "Y3": "1 Fe at 2.91 Å, 4 In (2 at 3.08, 1 at 3.26 and 1 at 3.77 Å) and 7 Y at 3.38 to 3.72 Å [distorted anticuboctahedron]", "Y4": "1 Fe at 2.94 Å, 4 In (2 at 3.29 and 2 at 3.83 Å) and 8 Y at 3.38 to 3.73 Å", "Fe": "7 Y (1 at 2.69, 3 at 2.91 and 3 at 2.94 Å)", "In": "11 Y at 3.08 to 3.83 Å"}, "lowest_mixture_of_other_formulas": [{"formula": "Y2In", "space_group": "P6_3/mmc", "share_of_atoms": 0.75, "formation_energy_eV_per_atom": -0.495, "structure_is_from": "the Materials Project"}, {"formula": "Y", "share_of_atoms": 0.145}, {"formula": "Y6Fe23", "space_group": "Fm-3m", "share_of_atoms": 0.105, "formation_energy_eV_per_atom": -0.017, "structure_is_from": "the Materials Project"}], "energy_above_that_mixture_meV_per_atom": 4}, "run_times": {"relaxation_and_ground_state": ["The learned potential PET-OMat, first guess at the structure, which DFT may not use (24 atoms): 7 s on 4 vCPUs (Intel Xeon).", "r²SCAN single point, 2 runs (24 atoms): 61 s (80 k-points, light settings) and 2.4 min (36 k-points, spin-polarised) on 4 vCPUs (Intel Xeon).", "r²SCAN single point, 8 runs (spin-polarised): from 26 s (24 atoms, 80 k-points, light settings) to 3.3 min (48 atoms, 40 k-points, light settings) on 16 vCPUs, summing to 9.8 min.", "r²SCAN relaxation (24 atoms, 96 k-points, spin-polarised, 6 steps): 2.2 min on 16 vCPUs (Intel Xeon).", "r²SCAN single point with band energies (24 atoms, 175 k-points, bands at 68 k-points, spin-polarised): 4.0 min on 16 vCPUs (Intel Xeon).", "Together these used 4.5 vCPU-hours."]}}